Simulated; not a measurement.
{"material": "amorphous Si₉₂B₈ at 2.429 g/cm³", "family": "covalent amorphous films", "design": {"base": "Si", "second": "B", "second_percent": 8, "third": null, "third_percent": 0, "fourth": null, "fourth_percent": 0, "packing": 104}, "nominal_atomic_percent": {"B": 8.0, "Si": 92.0}, "method": "One cell of this glass, which learned potentials quenched from the melt and DFT then relaxed. One cell's values scatter about the glass's. Springs hindered gas molecules from forming while it was hot, and where there is Si they also hinder any O from bonding to C or H. The density is an input. So fast a quench leaves far more dangling bonds than a real film has, and the composition may really crystallise or unmix. VASP then calculated the cells in r²SCAN+rVV10 at one k-point, without spin. A cell counts as relaxed if no force is over 0.15 eV/Å. A learned potential proposes how the ions follow a strain or a field, and directions in which it slides are pinned. That can leave one cell's modulus a fifth too high. The moduli are Voigt's averages, an upper bound. Neighbours are counted within 0.4 Å of the sum of their covalent radii but not across four-membered rings, and their means are over the atoms other than hydrogen. The mean bond length averages each kind of bond's median, and leaves out bonds to hydrogen. The formation energy is from the elements' crystals and molecules, whose runs had their own cutoff and k-meshes, with no correction. The electrons' responses are plain r²SCAN's. The spectrum is of independent electrons on a finer mesh, with the empty bands raised by HSE06's shift. The index is at 633 nm, from ε∞ in a finite field, with that spectrum's dispersion. A defect's absorption can pull a cell's index below √ε∞.", "check_against_measurements": {"summary": "Against measurements on deposited films, at their measured densities, this method's mean error, and its root-mean-square error in a change, were: Young's modulus 15% high and 31% (9 cases, and 4 with no value); index 31% high and 76% (10 cases, and 7 with no value); dielectric constant κ 4% low and 23% (13 cases, and 1 with no value). Over amorphous materials of all sorts, they were 1% high and 2% for 50 bond lengths, and 1% high and 13% for 53 coordination numbers. The index did no better than predicting no change. No formation energy or thermal conductivity was compared.", "properties": {"Young's modulus": {"bar": "missed, with an error in a change of 31%, against a bar of 22% and 143% for predicting no change", "least_change_taken_as_resolved": "37%"}, "dielectric constant κ": {"bar": "missed, with an error in a change of 23%, against a bar of 15% and 40% for predicting no change", "least_change_taken_as_resolved": "27%"}, "mean bond length": {"bar": "missed, with an error in a change of 2.7% among films, against a bar of 2% and 22% for predicting no change", "least_change_taken_as_resolved": "4%"}, "mean coordination number": {"bar": "missed, with an error in a change of 13% (15% among films), against a bar of 10% and 69% for predicting no change", "least_change_taken_as_resolved": "17%"}}, "failed": {"refractive index": "an error in a change of 76%, against a bar of 3.5% and 18% for predicting no change"}}, "atoms_in_the_cell": {"B": 8, "Si": 92}, "density_g_per_cm3": 2.429, "youngs_modulus_gpa": 126.314, "mean_coordination": 4.1, "mean_bond_length_angstrom": 2.29, "formation_energy_ev_per_atom": 0.267, "pressure_gpa": 1.973, "bulk_modulus_gpa": 93.5, "shear_modulus_gpa": 49.541, "hse06_gap_between_levels_at_gamma_ev": 0.369, "failures": ["It gave no response to a field. Its gap in r²SCAN is under 0.25 eV, which is too narrow for a finite field."], "structure_from_the_learned_potential": {"cubic_cell_side_angstrom": 12.222, "positions_angstrom": {"B": [[2.919, 11.634, 3.7], [1.616, 1.882, 5.956], [5.852, 11.279, 0.08], [8.129, 3.818, 1.385], [9.439, 10.51, 4.774], [9.36, 4.87, 0.713], [7.288, 11.455, 1.183], [6.391, 0.58, 0.79]], "Si": [[1.167, 11.079, 4.39], [10.861, 0.518, 7.921], [9.871, 2.573, 8.292], [0.256, 7.071, 0.502], [11.712, 9.515, 7.444], [4.568, 10.547, 3.318], [4.298, 0.574, 8.897], [4.508, 9.82, 0.923], [7.282, 8.649, 9.07], [6.359, 4.719, 1.06], [2.85, 4.42, 4.032], [5.839, 6.404, 2.626], [4.943, 0.448, 6.625], [3.221, 8.911, 9.884], [0.503, 9.281, 1.248], [8.286, 8.446, 11.129], [5.24, 9.733, 9.059], [11.853, 0.356, 3.401], [10.113, 12.1, 10.178], [4.449, 3.431, 1.402], [7.21, 6.854, 7.655], [2.24, 11.761, 8.447], [7.821, 9.34, 4.459], [2.54, 4.206, 0.295], [2.019, 7.598, 4.451], [0.466, 4.872, 7.14], [3.92, 7.778, 11.811], [9.589, 12.122, 3.64], [6.97, 9.583, 0.507], [6.32, 12.176, 2.859], [2.464, 6.446, 0.91], [1.539, 10.399, 6.628], [3.463, 6.438, 3.034], [6.58, 3.064, 10.277], [0.306, 6.418, 5.445], [0.162, 0.499, 11.12], [1.501, 10.669, 10.378], [2.654, 4.064, 10.208], [8.315, 3.467, 3.355], [10.413, 4.206, 6.788], [12.003, 9.179, 9.736], [5.16, 9.085, 5.182], [0.822, 2.458, 9.798], [0.089, 6.978, 10.362], [6.802, 1.806, 6.268], [9.96, 10.915, 6.7], [10.572, 6.166, 1.654], [10.515, 9.93, 0.961], [4.34, 4.055, 7.303], [10.142, 9.852, 10.909], [4.429, 2.848, 9.327], [11.441, 5.433, 3.667], [9.704, 1.339, 12.064], [4.341, 2.669, 3.75], [11.018, 3.651, 9.986], [0.815, 3.878, 3.141], [7.663, 2.093, 8.438], [7.826, 12.213, 9.394], [9.499, 6.216, 7.531], [3.129, 7.404, 8.106], [0.5, 9.07, 3.532], [2.278, 3.747, 6.245], [5.818, 10.53, 6.886], [1.58, 5.826, 8.961], [4.638, 1.171, 1.415], [6.669, 5.238, 11.037], [10.657, 3.476, 0.046], [0.56, 3.216, 0.984], [5.036, 6.091, 8.174], [10.826, 7.724, 6.258], [4.632, 5.989, 10.458], [8.788, 6.121, 11.407], [6.935, 7.436, 5.447], [9.254, 11.833, 1.365], [10.466, 8.874, 4.262], [7.198, 8.345, 2.423], [2.618, 0.102, 1.845], [3.196, 0.935, 5.009], [0.531, 0.931, 1.236], [0.887, 1.265, 7.751], [7.797, 1.314, 4.199], [9.53, 8.153, 2.221], [5.708, 3.656, 5.433], [10.367, 3.592, 4.565], [2.314, 10.516, 0.387], [3.036, 8.67, 6.172], [5.787, 11.586, 10.32], [7.508, 2.184, 0.128], [10.363, 5.895, 9.698], [6.96, 5.296, 4.355], [7.981, 10.513, 7.84], [0.139, 2.219, 4.608]]}}, "structure_relaxed_by_dft": {"cubic_cell_side_angstrom": 12.222, "positions_angstrom": {"B": [[2.921, 11.581, 3.707], [1.621, 1.85, 5.906], [5.841, 11.283, 0.09], [8.074, 3.798, 1.379], [9.467, 10.552, 4.796], [9.33, 4.868, 0.741], [7.281, 11.463, 1.176], [6.376, 0.602, 0.81]], "Si": [[1.151, 11.074, 4.407], [10.895, 0.549, 7.918], [9.884, 2.584, 8.286], [0.21, 7.088, 0.512], [11.72, 9.499, 7.451], [4.566, 10.487, 3.333], [4.305, 0.585, 8.931], [4.532, 9.787, 0.949], [7.3, 8.645, 9.072], [6.319, 4.751, 1.134], [2.923, 4.329, 3.88], [5.807, 6.435, 2.681], [4.948, 0.453, 6.647], [3.24, 8.934, 9.881], [0.486, 9.3, 1.258], [8.317, 8.449, 11.122], [5.272, 9.749, 9.064], [11.833, 0.33, 3.385], [10.216, 12.086, 10.157], [4.374, 3.468, 1.445], [7.204, 6.835, 7.681], [2.248, 11.786, 8.456], [7.968, 9.266, 4.404], [2.479, 4.215, 0.259], [1.994, 7.559, 4.46], [0.473, 4.827, 7.098], [3.845, 7.796, 11.832], [9.564, 12.137, 3.624], [7.002, 9.611, 0.486], [6.296, 12.143, 2.898], [2.414, 6.443, 0.914], [1.532, 10.414, 6.642], [3.444, 6.424, 3.026], [6.551, 3.107, 10.279], [0.277, 6.401, 5.454], [0.196, 0.562, 11.123], [1.506, 10.665, 10.384], [2.661, 4.1, 10.16], [8.299, 3.474, 3.339], [10.399, 4.184, 6.75], [12.025, 9.165, 9.735], [5.151, 9.068, 5.212], [0.841, 2.513, 9.735], [0.078, 6.968, 10.36], [6.832, 1.803, 6.308], [10.01, 10.942, 6.715], [10.543, 6.156, 1.699], [10.507, 9.948, 0.985], [4.316, 4.051, 7.229], [10.174, 9.843, 10.929], [4.434, 2.877, 9.263], [11.491, 5.39, 3.655], [9.664, 1.354, 12.04], [4.468, 2.527, 3.79], [11.021, 3.666, 9.976], [0.853, 3.829, 3.089], [7.682, 2.126, 8.479], [7.854, 0.008, 9.402], [9.485, 6.18, 7.531], [3.094, 7.423, 8.094], [0.498, 9.065, 3.547], [2.27, 3.722, 6.146], [5.843, 10.549, 6.9], [1.55, 5.832, 8.917], [4.627, 1.208, 1.549], [6.659, 5.279, 11.094], [10.605, 3.492, 0.019], [0.506, 3.198, 0.941], [5.004, 6.068, 8.132], [10.813, 7.708, 6.287], [4.659, 6.059, 10.449], [8.797, 6.126, 11.432], [6.942, 7.453, 5.473], [9.239, 11.838, 1.334], [10.468, 8.867, 4.3], [7.143, 8.371, 2.41], [2.605, 0.111, 1.872], [3.189, 0.876, 5.022], [0.521, 0.916, 1.261], [0.917, 1.291, 7.717], [7.784, 1.328, 4.211], [9.492, 8.157, 2.235], [5.766, 3.657, 5.44], [10.36, 3.56, 4.546], [2.324, 10.529, 0.4], [3.024, 8.689, 6.151], [5.813, 11.599, 10.333], [7.468, 2.195, 0.116], [10.344, 5.897, 9.693], [7.005, 5.317, 4.373], [8.027, 10.509, 7.849], [0.134, 2.209, 4.561]]}}, "run_times": ["melt and quenches on learned NEPs in LAMMPS, and an anneal on PET-MAD-S 1.6, 6 runs (100 atoms): 1,949 to 3,816 s each on 4 vCPUs (AMD EPYC, Intel Xeon).", "r²SCAN+rVV10 relaxation in VASP, 6 runs (100 atoms): 294 to 1,524 s each on 16 vCPUs (AMD EPYC, Intel Xeon).", "r²SCAN response to a field in VASP, with no result, 2 runs: 31 to 55 s each on 16 vCPUs (AMD EPYC, Intel Xeon).", "r²SCAN+rVV10 elastic constants in VASP, 6 runs (100 atoms): 483 to 884 s each on 16 vCPUs (AMD EPYC, Intel Xeon).", "HSE06 levels in VASP, 4 runs (100 atoms): 59 to 107 s each on 16 vCPUs (AMD EPYC, Intel Xeon).", "r²SCAN optical spectrum in VASP, 4 runs (100 atoms): 259 to 448 s each on 16 vCPUs (AMD EPYC, Intel Xeon).", "r²SCAN response to a field in VASP, 2 runs (100 atoms): 1,039 to 2,044 s each on 16 vCPUs (AMD EPYC, Intel Xeon).", "r²SCAN+rVV10 force constants in VASP, 2 runs (100 atoms): 418 to 453 s each on 16 vCPUs (AMD EPYC)."]}